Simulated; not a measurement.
{"formula": "C6H10S", "space_group": "C2/c", "property": "band gap", "method": {"name": "HSE06, without phonons or spin–orbit coupling, but for the values that name the coupling", "program": "dft", "known_error": "In our tests on crystals of molecules or rare-gas atoms, HSE06's gap was 2 to 4.6 eV narrower than our G₀W₀'s and 3.8 narrower than one measured band gap, though 0.3 above one edge of absorption."}, "notes": ["HSE06's band edges were sought on its k-mesh, at points where the ground state's bands lie at or near their edges, and where its own levels pointed to a narrower gap. So a place that symmetry doesn't fix is usually taken from those bands, and is only rough.", "Coordinates of k are in the reciprocal axes of the conventional cell."], "values": {"band_gap_eV": 4.72, "gap_type": "indirect", "valence_top_at": "near k = (0, 0.76, 0)", "conduction_bottom_at": "Γ", "least_direct_gap_eV": 4.8, "least_direct_gap_at": "Γ", "band_gap_with_spin_orbit_eV": 4.72}, "structure": {"cell": {"a": 11.016, "b": 10.119, "c": 5.909, "beta": 102.84}, "sites": [["C", "8f", 0.0639, 0.2184, 0.0701], ["C", "8f", 0.1746, 0.2883, 0.2074], ["C", "8f", 0.1794, 0.4175, 0.2511], ["H", "8f", 0.0094, 0.2872, 0.5115], ["H", "8f", 0.0881, 0.1556, 0.9361], ["H", "8f", 0.1009, 0.4815, 0.1815], ["H", "8f", 0.2541, 0.2261, 0.2808], ["H", "8f", 0.238, 0.037, 0.6438], ["S", "4e", 0, 0.1026, 0.25]], "relaxed_in": "r²SCAN+rVV10", "starting_structure": "a measured one from the Crystallography Open Database"}, "ground_state": {"method": "r²SCAN+rVV10", "program": "dft", "energy_above_hull_meV_per_atom": 170, "band_gap_eV": 3.76, "magnetic_order": "none"}, "notes_on_the_results": {"notes": ["Spin–orbit coupling doesn't change the gap in r²SCAN on this structure, and so is taken not to change HSE06's.", "The remaining notes are on the crystal's structure and ground state.", "Its volume ends 7% smaller than in the measured structure from which it began. The calculation leaves out thermal and zero-point expansion."]}, "run_times": {"this_property": ["HSE06 single point with band energies (34 atoms, 24 k-points, bands at 4 k-points): 15 s on 16 vCPUs (AMD EPYC).", "r²SCAN single point (34 atoms, 30 k-points): 11 s on 4 vCPUs (AMD EPYC).", "r²SCAN single point (34 atoms, 147 k-points): 11 s on 16 vCPUs (AMD EPYC).", "r²SCAN single point with band energies, 2 runs (34 atoms, 30 k-points): 5 s (bands at 14 k-points) and 9 s (bands at 76 k-points) on 16 vCPUs (AMD EPYC).", "r²SCAN+SOC single point with band energies (34 atoms, 30 k-points, with a search for the band edges over many further k-points): 13 s on 16 vCPUs (AMD EPYC).", "Together these used 15 vCPU-minutes.", "Of these, the runs added for a study of the band edges with spin–orbit coupling (methods run: r²SCAN, r²SCAN+SOC) used 11 vCPU-minutes.", "A calculation may also rest on runs that weren't added for it."]}}